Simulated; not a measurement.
{"formula": "HfCoNiGa", "space_group": "F-43m", "property": "magnetic ground state among collinear orders", "method": {"name": "r²SCAN", "program": "dft", "known_error": "On metals of V to Ni other than oxides and halides in our tests, it told rightly whether a magnet has a net moment or is an antiferromagnet in 82 of 96, made strong magnets' net moments 14% too large on average, and gave moments to 13 of 22 that have no magnetic order. Its competing phases and elements may have used any of our builds. Put on one zero, their energies agreed within 0.13 meV per atom in nine of ten, but about one magnetic run in fifty ended in another state."}, "notes": ["The moments are spins alone, and a site's is that within a sphere whose radius is about 0.4 of its atom's shortest bond.", "The values with spin–orbit coupling rest on a further run, with no atom moved and the spins started along c. All the others leave it out.", "The polarisation is averaged over about 0.1 eV.", "Moments that are too large can reverse the polarisation's sign, as they do in iron.", "r²SCAN puts the magnetic metals Cr, Fe and Co too low in energy beside many of their compounds, so one that has been made can seem unstable, most of all where that element is among its competing phases.", "In our tests r²SCAN made most magnetic metals' net moments too large, a few by over half. A weak moment can be several times too large, and even a large one may not be real."], "caution": "Some of these results are doubtful; see the notes after them.", "values": {"magnetic_order": "ferromagnetic", "kind_of_order_is_decided_in_this_method": true, "net_moment_μB_per_formula_unit": 1.98, "magnetisation_T": 0.42, "site_moments_μB": {"Hf": -0.03, "Co": 1.47, "Ni": 0.6, "Ga": 0.03}, "spin_polarisation_at_fermi_level_percent": 63, "with_spin_orbit": {"sizes_of_spin_moments_μB": {"Co": 1.46, "Ni": 0.6}, "net_spin_moment_μB_per_formula_unit": 1.98}, "without_it_on_the_same_k_points": {"sizes_of_spin_moments_μB": {"Co": 1.47, "Ni": 0.6}, "net_spin_moment_μB_per_formula_unit": 1.98}, "list_of_orders": [{"order": "parallel spins", "energy_meV_per_magnetic_atom": 0}, {"order": "spins opposed in 1/6 of the Co–Ni pairs at 3.02 Å and 1/3 of the Co–Co pairs at 4.27 Å (0.4 μB on Ni)", "energy_meV_per_magnetic_atom": 23}, {"order": "spins opposed in 2/3 of the Co–Co pairs at 4.27 Å (0.1 μB on Ni)", "energy_meV_per_magnetic_atom": 25}]}, "structure": {"cell": {"a": 6.043}, "sites": [["Hf", "4a", 0, 0, 0], ["Co", "4c", 0.25, 0.25, 0.25], ["Ni", "4d", 0.75, 0.75, 0.75], ["Ga", "4b", 0.5, 0.5, 0.5]], "relaxed_in": "r²SCAN", "starting_structure": "a calculated one from the Open Quantum Materials Database"}, "ground_state": {"method": "r²SCAN", "program": "dft", "energy_above_hull_meV_per_atom": 23}, "notes_on_the_results": {"notes": ["By their coarse meshes of k-points, the list's energies can be several meV off.", "This is the lowest state found from eight collinear starts. The list's distances and energies, per Co or Ni atom, are from rougher runs with fewer k-points, on the structure relaxed from parallel spins. With the two compared states relaxed and with the full k-points, the best other state (spins opposed in 2/3 of the Co–Co pairs at 4.27 Å) lies 23 meV per Co or Ni atom higher. The list leaves out further states, from +35 up.", "The minority spin has a gap of 0.44 eV, with the Fermi level within 0.05 eV of its upper edge."]}}